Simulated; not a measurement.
{"formula": "Sr2AuP", "space_group": "P2_1/m", "property": "spin–orbit splittings at the band edges", "method": {"name": "r²SCAN with spin–orbit coupling", "program": "dft", "known_error": "In our tests on 11 semiconductors with no atom heavier than tellurium, r²SCAN's split-off energies were typically 5% under the measured ones (in Carrier and Wei, arXiv:cond-mat/0403409), while its gaps are usually too narrow, and its spin splittings have had only one test against measurement (Sakano et al., arXiv:1205.3005)."}, "notes": ["The bands, and so the gap, were made self-consistent with spin–orbit coupling, with no atom moved.", "The crystal has an inversion, which with time reversal keeps every level twofold, so no band's spins are split.", "Coordinates of k are in the reciprocal axes of the conventional cell."], "caution": "The crystal's structure or ground state is in some doubt; see the notes after the results.", "values": {"r²SCAN_gap_without_the_coupling_eV": 1.01, "r²SCAN_gap_with_the_coupling_eV": 0.98, "valence_top_at": "near k = (0.15, 0, 0.42)", "conduction_bottom_at": "near k = (0.16, 0, −0.56)", "valence_spin_splitting_meV": 0, "valence_spin_splitting_coefficient_α_eV_Å": 0, "conduction_spin_splitting_meV": 0, "conduction_spin_splitting_coefficient_α_eV_Å": 0}, "structure": {"cell": {"a": 6.126, "b": 4.659, "c": 8.18, "beta": 109.82}, "sites": [["Sr", "2e", 0.2263, 0.25, 0.4338], ["Sr", "2e", 0.2398, 0.25, 0.9323], ["Au", "2e", 0.6841, 0.25, 0.7945], ["P", "2e", 0.6745, 0.25, 0.295]], "relaxed_in": "r²SCAN+rVV10", "starting_structure": "a calculated one from the Alexandria database"}, "ground_state": {"method": "r²SCAN+rVV10", "program": "dft", "energy_above_hull_meV_per_atom": 37, "magnetic_order": "none"}, "notes_on_the_results": {"notes": ["Without the coupling, neither edge is a threefold level that lies clear of the other bands, so no split-off energy is given.", "The remaining notes are on the crystal's structure and ground state.", "An estimate puts this formula's other structure higher. It rests on a stored DFT result in the DFT code's r²SCAN, shifted by a fit to the scale of the DFT code's r²SCAN+rVV10. Only the shift depends on a structure that a learned potential relaxed.", "At its size, the gap in r²SCAN+rVV10 is typically 20 to 40% too narrow, by our tests, and can be under half the real one."]}, "run_times": {"this_property": ["r²SCAN single point, 2 runs (8 atoms): 10 s (40 k-points) and 15 s (200 k-points) on 4 vCPUs (AMD EPYC).", "r²SCAN single point with band energies, 4 runs (8 atoms, 40 k-points): from 8 s (bands at 35 k-points) to 22 s (bands at 108 k-points) on 4 vCPUs (AMD EPYC), summing to 56 s.", "r²SCAN+SOC single point with band energies (8 atoms, 40 k-points, with a search for the band edges over many further k-points): 11 s on 16 vCPUs (AMD EPYC).", "Together these used 8.3 vCPU-minutes."]}}